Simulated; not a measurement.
{"formula": "ScTiAl4", "space_group": "F-43m", "property": "electric field gradients and quadrupole couplings", "method": {"name": "r²SCAN", "program": "dft", "known_error": "In our tests on 74 crystals, none a known magnet or with a U, 83 quadrupole couplings lay typically 10% from the measured ones, but small ones can be far off, and in four salts with nearly degenerate d orbitals Fe's Mössbauer splittings were mostly 1.6 to 3 times too large."}, "notes": ["The gradients are for atoms at rest. Vzz is the tensor's principal value of largest size. A coupling is the size of eQVzz/h, for the isotope's tabulated quadrupole moment Q (Stone, IAEA, INDC(NDS)-0833, 2021).", "The gradients are those of the magnetic state, whose order, uneven filling of the orbitals or slight distortion can give a site a gradient or an asymmetry that the structure's symmetry forbids. Where it makes a site's atoms differ, the largest is given. An NQR line leaves out the hyperfine field of that order, which would split it.", "The remaining notes are on the crystal's structure and ground state.", "r²SCAN can give a metal moments that are too large, or that the real one lacks, and can choose the wrong order."], "structure": {"cell": {"a": 7.412}, "sites": [["Sc", "4a", 0, 0, 0], ["Ti", "4c", 0.25, 0.25, 0.25], ["Al", "16e", 0.6247, 0.6247, 0.6247]], "relaxed_in": "r²SCAN", "starting_structure": "a calculated one from the Alexandria database"}, "values": {"sites": {"Sc": {"Vzz_1e21_V_per_m2": 0.0}, "Ti": {"Vzz_1e21_V_per_m2": 0.0}, "Al": {"Vzz_1e21_V_per_m2": 0.31, "asymmetry": 0.0, "Vzz_axis": "along ⟨111⟩", "isotope": "27Al", "quadrupole_coupling_size_MHz": 1.09, "highest_NQR_line_MHz": 0.327}}}, "ground_state": {"method": "r²SCAN", "program": "dft", "energy_above_hull_meV_per_atom": 53, "magnetic_order": "ferromagnetic"}, "notes_on_the_results": {"notes": ["Among the atoms of Al, Vzz lies along 4 different directions.", "By Löwdin's projections, Al's p orbital along the axis of Vzz holds 0.70 electrons, and the two across it 0.88 each on average. These counts move charge from anions to cations, so they compare only between sites with like neighbours, and to about 0.03 electron. In our tests an imbalance of under 0.2 electron followed the gradient poorly."]}, "run_times": {"this_property": ["r²SCAN single point with electric field gradients (6 atoms, 16×16×16 k-mesh, spin-polarised): 27 s on 16 vCPUs (AMD EPYC).", "r²SCAN single point with electric field gradients (6 atoms, 12×12×12 k-mesh, spin-polarised): 32 s on 4 vCPUs (AMD EPYC).", "r²SCAN single point (6 atoms, 1,024 k-points, spin-polarised): 18 s on 4 vCPUs (AMD EPYC).", "Together these used 11 vCPU-minutes."]}}